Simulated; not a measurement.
{"formula": "BaHgSe2", "space_group": "Pmc2_1", "property": "point defect", "of": {"defect": "Mn on Hg's site", "site": ["Hg", "2b", 0.5, 0.1433, 0.5066]}, "method": {"name": "r²SCAN+rVV10 supercell at one k-point, searched from several starting structures in PBEsol, corrected for its size, and set against HSE06's band edges", "program": "VASP 6.6.1, with our DFT code for the band edges and the permittivity, and pydefect 0.10.1 for the correction", "known_error": "Twenty-nine levels of Ti to Cu, nearly all in tetrahedral semiconductors, were 0.2 eV from measured ones on average, but both in gaps of over 3.5 eV were 0.8 too high; formation energies were 0.5 eV off for Schottky and Frenkel pairs, nearly all in halides, and a like calculation of neutral oxygen vacancies was 0.8 eV off."}, "notes": ["Charges from +3 to −1 were calculated, in a supercell of 64 atoms whose images lie 11.6 Å apart. There, at one mean-value k-point, away from Γ, VASP relaxed 31 defect structures with PBEsol, and then, with r²SCAN+rVV10, the best at each charge that the defect held. A relaxation stops, often at its first step in the second functional, once it is predicted to gain under 4 meV more in the first or 8 meV in the second, and that gain is counted. One that runs out of steps may have up to 50 meV left. The size correction (after Kumagai and Oba) uses a static permittivity of 13.6 to 16.4 by axis. Of two sites it is on the one that is lowest at a charge of +3, by 0.14 eV in PBEsol. Its other charges were started only there, and on another site its levels may differ.", "The remaining notes are on the crystal's structure and ground state.", "Without spin–orbit coupling, a narrow gap in r²SCAN+rVV10 of a compound of Sb, Te, Hg or Tl can be too wide as well as too narrow."], "caution": "Some of these results are doubtful; see the notes after them.", "values": {"host_band_gap_eV": 1.56, "stable_charges": [2, 1, 0], "transition_levels": [{"charges": "+2/+1", "above_valence_band_eV": 0.07, "below_conduction_band_eV": 1.49}, {"charges": "+1/0", "above_valence_band_eV": 0.35, "below_conduction_band_eV": 1.22}], "formation_energy_with_fermi_level_at_valence_band_top_eV": {"+3": -0.14, "+2": -0.2, "+1": -0.12, "0": 0.22, "-1": 2.07}, "formation_energy_with_fermi_level_in_mid_gap_eV": 0.22, "growth_for_these_energies": {"favours_the_defect": "most", "chemical_potentials_from_elements_at_0_K_eV": {"Mn": -1.3, "Hg": 0.0}, "in_equilibrium_with": ["solid MnSe from the Materials Project", "solid Ba₂MnSe₃ from the Materials Project"]}, "unpaired_electrons": {"+2": null, "+1": 4, "0": 5}, "capture_of_a_carrier": {"charge_before": 1, "captures": "electron", "zero_phonon_line_eV": 1.22, "relaxation_energy_eV": null, "mean_phonon_energy_meV": null, "huang_rhys_factor": null, "classical_barrier_to_nonradiative_capture_eV": null, "emission_peak_if_radiative_eV": null, "emission_width_at_300_K_eV": null}}, "structure": {"cell": {"a": 4.374, "b": 14.906, "c": 7.608}, "sites": [["Ba", "2a", 0, 0.1012, 0], ["Ba", "2a", 0, 0.3916, 0.3201], ["Hg", "2b", 0.5, 0.1433, 0.5066], ["Hg", "2b", 0.5, 0.3515, 0.8395], ["Se", "2a", 0, 0.2263, 0.621], ["Se", "2b", 0.5, 0.0164, 0.2755], ["Se", "2b", 0.5, 0.2603, 0.1116], ["Se", "2b", 0.5, 0.4701, 0.6113]], "relaxed_in": "r²SCAN+rVV10", "starting_structure": "a measured one from the Crystallography Open Database"}, "ground_state": {"method": "r²SCAN+rVV10", "program": "our DFT code", "energy_above_hull_meV_per_atom": 0, "magnetic_order": "none"}, "notes_on_the_results": {"notes": ["Aligned by the mean electrostatic potential, HSE06's valence-band top lies 0.25 eV below r²SCAN+rVV10's, and its conduction-band bottom 0.16 eV above r²SCAN+rVV10's, whose gap is 1.15 eV with the supercell's settings. These values leave out spin–orbit coupling, which narrows the ground state's gap by 0.08 eV. Unless it is said below, a deep level stays put while those edges move, so its depth changes by that edge's shift.", "No negative state was found to be stable in the gap (though the crossing (0/−1) lies only 0.28 eV inside the conduction band).", "At a charge of +2, with three unpaired electrons and 86% of the atoms' spin on one Mn, it has 4 Se at 2.34 to 2.38 Å, where Hg had 4 Se at 2.58 to 3.14 Å, and lies 0.5 Å off the site, and one Hg atom has moved 0.7 Å away from the defect's site. At a charge of +1, with four unpaired electrons and 91% of the atoms' spin on one Mn, it has 4 Se at 2.39 to 2.51 Å, where Hg had 4 Se at 2.58 to 3.14 Å, and lies 0.6 Å off the site. At a charge of 0, with five unpaired electrons and 96% of the atoms' spin on one Mn, it has 4 Se at 2.47 to 2.64 Å, where Hg had 4 Se at 2.58 to 3.14 Å, and lies 0.4 Å off the site.", "At a charge of +1 the defect can capture an electron from the conduction-band bottom, which frees 1.22 eV. The energy that the atoms then give to phonons is too sensitive to the small forces that were left on the initial structure, so it isn't given, and nor is what follows from it. Any error in HSE06's gap passes into these energies. Transitions within Mn's own d or f shells weren't calculated.", "Where Mn has a partly filled d or f shell, its levels are less sure, since r²SCAN misplaces such a shell. The spin isn't settled, since with five unpaired electrons the charge of +2 lies only about 0.14 eV higher than with three. That near the valence-band top, and at so high a charge, (+2/+1) may not lie in the gap at all, given the error of the correction for the cell's size.", "Elemental Mn is taken as antiferromagnetic, body-centred cubic δ-Mn. That came out below α-Mn, the real form at room temperature, in the collinear magnetic orders that we calculated. With the Fermi level less than 0.12 eV above the valence-band top its energy is below zero, so it would form until it had pushed the Fermi level back.", "At a charge of +3 and −1, where it isn't stable, the last carriers may be the band's own, which only so small a cell holds near the defect. The level (+2/+1) lies inside r²SCAN's own valence band, and would leave the gap if it moved with that edge to HSE06's. Only the nearest neighbours are listed, so longer bonds may be left out."]}, "run_times": {"this_property": ["Our DFT code, r²SCAN single point, 2 runs (16 atoms): 19 s (24 k-points) and 53 s (80 k-points) on 4 vCPUs (AMD EPYC).", "Our DFT code, r²SCAN single point with band energies (16 atoms, 24 k-points, bands at 44 k-points): 22 s on 16 vCPUs (Intel Xeon).", "Our DFT code, r²SCAN single point with band energies, 2 runs (16 atoms, 24 k-points): 22 s (bands at 7 k-points) and 26 s (bands at 8 k-points) on 4 vCPUs (AMD EPYC).", "Our DFT code, HSE06 single point with band energies (16 atoms, 30 k-points, bands at 2 k-points): 3.6 min on 32 vCPUs (Intel Xeon).", "Our DFT code, r²SCAN single point with band energies (16 atoms, 40 k-points, bands at 4 k-points): 28 s on 4 vCPUs (AMD EPYC).", "Our DFT code, r²SCAN DFPT Γ-point phonons, permittivity and Born charges with their ground state (16 atoms, 60 k-points, 180-point k-mesh for the density and further k-points of its own for the field's response): 4.5 min on 16 vCPUs (AMD EPYC).", "pydefect, finite-size charge corrections, 33 runs: 1 to 3 s each on 4 vCPUs, summing to 74 s.", "Its runs, timed or not, include those on the perfect crystal, and any on an element, but not those behind its hull of competing phases."]}}